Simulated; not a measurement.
{"formula": "CsRb2CuO2", "space_group": "Pnnm", "property": "refractive index and optical absorption", "method": {"name": "r²SCAN+rVV10 by independent particles, moved to HSE06's gap, without excitons, local fields, phonons or spin–orbit coupling", "program": "dft", "known_error": "In our tests on 54 crystals with direct gaps over 1.2 eV, it missed the refractive index measured below the gap by 3% on average, while Abbe numbers were about a quarter too high, and absorption near the edge was often only half the measured."}, "notes": ["The onsets share the error of HSE06's gap. In our tests on 80 compounds of Cu or Ag, HSE06 missed the measured gap by 0.35 eV on average, and was usually too narrow.", "The remaining notes are on the crystal's structure and ground state.", "r²SCAN binds monovalent Cu in oxides too weakly against divalent Cu and the metal, by about 0.1 eV for each Cu atom in our test against measurement. So it makes Cu₂O unstable against CuO and Cu, though the real one is stable.", "r²SCAN+rVV10 puts Cu's and Ag's filled d levels too high, so such a compound's gap is typically 0.8 to 1.5 eV too narrow, and can close."], "caution": "The crystal's structure or ground state is in some doubt; see the notes after the results.", "values": {"refractive_index_at_long_wavelengths": 1.83, "electronic_permittivity": 3.37, "refractive_index_at_589_nm": 1.9, "refractive_index_at_589_nm_by_polarisation": {"along a": 1.89, "along b": 1.9, "along c": 1.9}, "birefringence_at_long_wavelengths": 0.011, "birefringence_at_589_nm": 0.017, "abbe_number": 18, "onset_of_direct_absorption_at_1_per_μm_eV": 3.3, "onset_above_band_gap_eV": 0.25, "onset_of_direct_absorption_at_10_per_μm_eV": 4.26, "direct_absorption_at_589_nm_per_μm": 0, "efficiency_of_an_ideal_solar_cell_0.5_μm_thick_by_direct_absorption_percent": 2.0}, "structure": {"cell": {"a": 5.214, "b": 11.64, "c": 4.735}, "sites": [["Cs", "2a", 0, 0, 0], ["Rb", "4g", 0.3688, 0.2565, 0], ["Cu", "2c", 0, 0.5, 0], ["O", "4g", 0.1701, 0.6335, 0]], "relaxed_in": "r²SCAN+rVV10", "starting_structure": "a calculated one from the Alexandria database"}, "ground_state": {"method": "r²SCAN+rVV10", "program": "dft", "energy_above_hull_meV_per_atom": 15, "magnetic_order": "none"}, "notes_on_the_results": {"notes": ["Every transition is moved up by 1.23 eV, which makes the least direct gap 3.08 eV, as in HSE06. The band gap in HSE06 is 3.05 eV, and without phonons nothing is absorbed between the two.", "The transition across r²SCAN+rVV10's least direct gap, at Γ, is forbidden or nearly so: its Kane energy 2|p|²/m is under 0.01 eV. The first transition at that point whose mean Kane energy is 1 eV or more lies 2.01 eV higher.", "Some polarisation reaches 1 per μm at 3.28 eV, and at 3.59 eV all of them do, a spread of 0.31 eV. By axis, it is first reached at 3.28 eV along a, 3.28 eV along b and 3.59 eV along c.", "Up to 10 eV, the mean ε₂, smoothed by 0.1 eV, has peaks of 2.8 at 5.0 eV, 3.2 at 5.9 eV, 3.2 at 6.8 eV and 2.7 at 7.7 eV.", "Sunlight (AM1.5G) offers 1.6 mA/cm² above the band gap of 3.05 eV, of which a film 500 nm thick on a mirror, with no reflection at its front, absorbs 0.8. With only the radiative loss of a perfect absorber with that gap, a film's efficiency would be 2.0%.", "The remaining notes are on the crystal's structure and ground state.", "The crystal's relaxation moved far from the starting structure."]}, "run_times": {"this_property": ["HSE06 single point with band energies (12 atoms, 36 k-points, bands at 7 k-points): 66 s on 16 vCPUs (Intel Xeon).", "r²SCAN+rVV10 single point with independent-particle optics (12 atoms, 60 k-points, 30-point k-mesh for the optics, 112 bands, k·p interpolation between the k-points): 52 s on 4 vCPUs (Intel Xeon).", "r²SCAN+rVV10 single point with independent-particle optics (12 atoms, 60 k-points, 1 k-point for the optics, 21 empty bands): 31 s on 4 vCPUs (Intel Xeon).", "Together these used 23 vCPU-minutes."]}}